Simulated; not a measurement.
{"formula": "La2NiRu", "space_group": "P2_1/m", "property": "relaxed structure and formation energy", "method": {"name": "r²SCAN", "program": "dft", "known_error": "On alloys and other crystals with few anions or none in our tests, it missed measured formation enthalpies by 0.05 eV per atom and volumes by 1.5% on average. Its competing phases and elements may have used one too. Put on one zero, their energies agreed within 0.13 meV per atom in nine of ten, but about one magnetic run in fifty ended in another state."}, "notes": ["A learned potential took the relaxation's first steps, and DFT finished it. No distortion of lower symmetry was looked for, except any that an order of spins or orbitals brings, so the crystal may be unstable against one.", "The hull is built from a list of measured and predicted phases of these elements, in the same method. Most of those were relaxed by a learned potential and then loosely by DFT, which in a few left the potential's cell as it was.", "In our tests the cohesive energies of 22 transition metals missed by 0.4 eV per atom on average, and a compound carries its elements' errors in proportion.", "The states at the Fermi level are averaged over about 0.1 eV.", "A label such as La1 counts that element's sites, in the structure's order.", "The formation energy is relative to double hcp La, ferromagnetic fcc Ni and hcp Ru."], "structure": {"cell": {"a": 6.152, "b": 4.003, "c": 7.926, "beta": 108.5}, "sites": [["La", "2e", 0.2225, 0.25, 0.4238], ["La", "2e", 0.2264, 0.25, 0.9374], ["Ni", "2e", 0.6395, 0.25, 0.2867], ["Ru", "2e", 0.6471, 0.25, 0.7827]], "relaxed_in": "r²SCAN", "before_relaxation": {"source": "a calculated one from the Alexandria database", "space_group": "P2_1/m", "cell": {"a": 6.071, "b": 4.082, "c": 7.975, "beta": 109.01}, "sites": [["La", "2e", 0.2203, 0.25, 0.4241], ["La", "2e", 0.2234, 0.25, 0.9363], ["Ni", "2e", 0.6439, 0.25, 0.2877], ["Ru", "2e", 0.65, 0.25, 0.7833]]}}, "values": {"formation_energy_eV_per_atom": -0.247, "energy_above_hull_meV_per_atom": 44, "cohesive_energy_eV_per_atom": 4.95, "band_gap_eV": 0.0, "states_at_fermi_level_per_eV_per_atom": 0.38, "unenhanced_sommerfeld_coefficient_mJ_per_K2_per_mol_of_atoms": 0.91, "density_g_per_cm3": 7.85, "volume_Å3_per_atom": 23.14, "magnetic_order": "none", "dimensions_of_bonding": 3, "is_polar": false, "nearest_neighbours_Å": {"Ni–Ru": 2.61, "La–Ru": 2.86}, "neighbours": {"La1": "3 Ru (2 at 2.86 and 1 at 3.19 Å), 4 Ni (2 at 2.96, 1 at 3.09 and 1 at 3.40 Å) and 7 La at 3.81 to 3.88 Å", "La2": "4 Ru (2 at 2.91, 1 at 3.20 and 1 at 3.38 Å), 3 Ni (2 at 2.96 and 1 at 3.11 Å) and 10 La at 3.77 to 4.06 Å", "Ni": "2 Ru at 2.61 Å (100° apart) and 7 La at 2.96 to 3.40 Å", "Ru": "2 Ni at 2.61 Å and 7 La at 2.86 to 3.38 Å"}, "lowest_mixture_of_other_formulas": [{"formula": "La2Ru", "space_group": "Pnma", "share_of_atoms": 0.522, "formation_energy_eV_per_atom": -0.319, "structure_is_from": "OQMD"}, {"formula": "La7Ni16", "space_group": "I-42m", "share_of_atoms": 0.25, "formation_energy_eV_per_atom": -0.278, "structure_is_from": "the Materials Project"}, {"formula": "LaNiRu", "space_group": "Imma", "share_of_atoms": 0.228, "formation_energy_eV_per_atom": -0.239, "structure_is_by_analogy": true}], "energy_above_that_mixture_meV_per_atom": 44}, "notes_on_the_results": {"notes": ["Another structure of this formula, one built by analogy with a form of Pm₂NiRu, in space group Fm-3m, lies 107 meV per atom above the crystal.", "The relaxed crystal is itself among the listed phases, one from Alexandria.", "No lower state came from starting with parallel or opposed spins."]}, "run_times": {"relaxation_and_ground_state": ["The learned potential PET-OMat, first guess at the structure, which DFT may not use (8 atoms): 8 s on 4 vCPUs (Intel Xeon).", "r²SCAN single point, 10 runs (8 atoms): from 14 s (200 k-points, light settings) to 52 s (180 k-points, spin-polarised, light settings) on 4 vCPUs (AMD EPYC), summing to 4.2 min.", "r²SCAN single point, 5 runs: from 13 s (8 atoms, 480 k-points) to 30 s (16 atoms, 105 k-points, spin-polarised, light settings) on 16 vCPUs (AMD EPYC), summing to 1.9 min.", "r²SCAN relaxation (8 atoms, 200 k-points, 6 steps): 16 s on 16 vCPUs (AMD EPYC).", "r²SCAN single point with band energies (8 atoms, 240 k-points, bands at 324 k-points): 25 s on 16 vCPUs (AMD EPYC).", "Together these used 58 vCPU-minutes."]}}